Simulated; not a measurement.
{"material": "YS", "space_group": "Fm-3m (225)", "method": "Plane-wave PAW DFT in our DFT code, on a perfect, fully ordered crystal, which may really be disordered, or stable only at another pressure or temperature. The main method, r²SCAN, relaxed it at 0 K within its space group, and searched its primitive cell for a lower electronic or magnetic state. Its Fermi surface is in r²SCAN, PBEsol, LAK (the meta-GGA of Lebeda, Aschebrock and Kümmel), HSE06 and r²SCAN with spin–orbit coupling, all from that structure and any moments, with no further search. Spin–orbit coupling is left out unless it's named. The interpolated bands were cut into sheets at a row of energies, for a thermal mean at 295 K, and Chambers's formula was summed over the electrons' semiclassical orbits on them, without magnetic breakdown. Except in any section on phonons, the scattering isn't calculated. Every state is assumed to have either the same mean free path λ or the same relaxation time, whose size then cancels from the weak-field Hall coefficient.", "definitions": "The Hall tensor R is that of E = (R B) × J, and is negative for electrons. Its mean is a third of its trace. The Hall density is 1/|eR|, from that mean, and counts the carriers only for a single round pocket. ρλ is the resistivity times an equal path, and its mean is that of the mean conductivity. The Hall mobility is the size of the mean R over the mean resistivity, so in an anisotropic metal it mixes directions. It's left out where the anisotropy is extreme, or puts it above the mobility for every choice of axes. The ballistic conductance is per area of the named plane. x lies along a, y in the plane of a and b, and z at right angles to both.", "tests": "Our tests, as shares of a Hall tensor's largest component (or of 0.5e-10 m³/C, if that is more), for assumed scattering: in the main method, finer meshes and sheets moved about 4,000 metals' tensors at 0 K by a median 0.3%, about one in 100 by over 10%, and the worst by 56%. Our own sum over the triangles stands in for the orbits where the usual sheets failed, where ρλ differs over tenfold between directions, or where the tensors at 0 and 295 K lie very far apart. In PBEsol, VASP with BoltzTraP2 repeated 131 cells of up to 8 atoms within a median 2.5% for equal paths and 5% for equal times, though a tenth were over about 20% off, and the worst 73%. The finer settings moved the mean transverse magnetoresistance at 100 T nm by a median 0.3% of itself and up to 20%, where it's over 0.001%. HSE06's k-mesh is twice as coarse as the others', and neither it nor the phonons' meshes were tested.", "lab_check": "Our Hall coefficients missed their lab check, which was fixed beforehand for equal paths. In 15 nonmagnetic compounds at room temperature, two of them silicides and none an aluminide, the main method's differed from the measured ones by a median 59%, with one sign wrong, and 5 of 14 elements' signs were wrong too. For equal times the compounds' differed by 57%, with no sign wrong. With the phonons' own scattering they differed by 39%, with no sign wrong, in the 14 that gave a value. Most of the measurements are of films or were read off figures, and three doubtful ones were left out. Other studies of three of our worst misses, which we looked for only afterwards, differ from those used by up to tenfold and lie nearer to ours, so these figures may overstate our errors up to twofold.", "series": ["Crystals in Fm-3m with 1 S and 1 X in the primitive cell: Hall coefficients", "Crystals in Fm-3m with 1 Y and 1 X in the primitive cell: Hall coefficients"], "with_the_phonons'_scattering": {"method": "The linearised Boltzmann equation was solved at 295 K, at each functional's own 0 K lattice and without spin–orbit coupling, with harmonic phonons and their couplings from density-functional perturbation theory. It leaves out thermal expansion, anharmonicity, defects and all other scattering. The mean free path is ρλ over the resistivity, averaged over three axes.", "by_method": {"r²SCAN": {"Hall_coefficient_1e-10_m3_C": -2.4, "resistivity_uohm_cm": 23.6, "mean_free_path_nm": 4.23, "Hall_mobility_cm2_V_s": 10.0, "cell_lengths_A": [5.526, 5.526, 5.526]}, "PBEsol": {"Hall_coefficient_1e-10_m3_C": -2.29, "resistivity_uohm_cm": 18.4, "mean_free_path_nm": 5.28, "Hall_mobility_cm2_V_s": 12.0, "cell_lengths_A": [5.46, 5.46, 5.46]}, "RPBE": {"Hall_coefficient_1e-10_m3_C": -2.45, "resistivity_uohm_cm": 30.1, "mean_free_path_nm": 3.39, "Hall_mobility_cm2_V_s": 8.1, "cell_lengths_A": [5.576, 5.576, 5.576]}}, "the_resistivity's_lab_check": "This method missed its lab check. At room temperature the main method differed from the measured phonon-limited resistivities of 10 compounds by a factor of 1.6 on average (7 too low). Studies of one compound can differ by 70%. It differed from 16 less certain values, most of which include defects' resistance, by a factor of 1.9 on average (15 too low)."}, "Hall_coefficient_at_295_K_for_assumed_scattering_1e-10_m3_C": {"r²SCAN": {"equal_mean_free_paths": -2.1, "equal_relaxation_times": -2.23}, "PBEsol": {"equal_mean_free_paths": -2.09, "equal_relaxation_times": -2.2}, "LAK": {"equal_mean_free_paths": -2.1, "equal_relaxation_times": -2.24}, "HSE06": {"equal_mean_free_paths": -2.08, "equal_relaxation_times": -2.24}, "r²SCAN with spin–orbit coupling": {"equal_mean_free_paths": -2.09, "equal_relaxation_times": -2.23}}, "its_mean_for_equal_paths": {"sign": "All 5 methods with a value have it negative, though they share that assumption.", "range_across_methods_1e-10_m3_C": 0.02, "as_percent_of_their_mean_size": 0.96}, "from_that_mean": {"r²SCAN": {"sign": "as of electrons", "Hall_density_1e22_per_cm3": 2.98, "Hall_density_per_atom": 0.628, "Hall_mobility_for_each_nm_of_path_cm2_V_s": 2.1}, "PBEsol": {"sign": "as of electrons", "Hall_density_1e22_per_cm3": 2.99, "Hall_density_per_atom": 0.631, "Hall_mobility_for_each_nm_of_path_cm2_V_s": 2.09}, "LAK": {"sign": "as of electrons", "Hall_density_1e22_per_cm3": 2.97, "Hall_density_per_atom": 0.627, "Hall_mobility_for_each_nm_of_path_cm2_V_s": 2.1}, "HSE06": {"sign": "as of electrons", "Hall_density_1e22_per_cm3": 3.0, "Hall_density_per_atom": 0.632, "Hall_mobility_for_each_nm_of_path_cm2_V_s": 2.07}, "r²SCAN with spin–orbit coupling": {"sign": "as of electrons", "Hall_density_1e22_per_cm3": 2.99, "Hall_density_per_atom": 0.63, "Hall_mobility_for_each_nm_of_path_cm2_V_s": 2.08}}, "by_band_in_r²SCAN_for_equal_paths": {"about": "The bands near the Fermi level, upwards in energy, but for those with next to no part. Two that a screw axis sticks together on a face of the zone count as one.", "bands": [{"percent_of_the_conductivity": 93.9, "part_of_the_mean_Hall_coefficient_1e-10_m3_C": -1.54}, {"percent_of_the_conductivity": 4.1, "part_of_the_mean_Hall_coefficient_1e-10_m3_C": -0.342}, {"percent_of_the_conductivity": 2.0, "part_of_the_mean_Hall_coefficient_1e-10_m3_C": -0.213}]}, "magnetoresistance": {"about": "The rise of the resistivity in a field, in % and to no finer than 0.001, for equal paths. It depends only on the field times the path. A mean is over fields and currents along x, y and z. These values have no lab check.", "transverse_mean": {"r²SCAN": {"100 T nm": 0.55, "1000 T nm": 10.0}, "PBEsol": {"100 T nm": 0.56, "1000 T nm": 10.0}, "LAK": {"100 T nm": 0.54, "1000 T nm": 10.0}, "HSE06": {"100 T nm": 0.51, "1000 T nm": 9.3}, "r²SCAN with spin–orbit coupling": {"100 T nm": 0.52, "1000 T nm": 10.0}}, "longitudinal_mean": {"r²SCAN": {"100 T nm": 0.3, "1000 T nm": 2.6}, "PBEsol": {"100 T nm": 0.28, "1000 T nm": 2.3}, "LAK": {"100 T nm": 0.32, "1000 T nm": 2.8}, "HSE06": {"100 T nm": 0.3, "1000 T nm": 2.3}, "r²SCAN with spin–orbit coupling": {"100 T nm": 0.27, "1000 T nm": 2.4}}}, "Fermi_surface": {"r²SCAN": {"rho_lambda_1e-16_ohm_m2": 10.0, "mean_speed_1e5_m_s": 9.69, "ballistic_conductance_1e15_S_m2": {"(001)": 0.704, "(110)": 0.761, "(111)": 0.782}}, "PBEsol": {"rho_lambda_1e-16_ohm_m2": 9.99, "mean_speed_1e5_m_s": 9.32, "ballistic_conductance_1e15_S_m2": {"(001)": 0.698, "(110)": 0.762, "(111)": 0.785}}, "LAK": {"rho_lambda_1e-16_ohm_m2": 10.0, "mean_speed_1e5_m_s": 9.66, "ballistic_conductance_1e15_S_m2": {"(001)": 0.707, "(110)": 0.76, "(111)": 0.779}}, "HSE06": {"rho_lambda_1e-16_ohm_m2": 10.1, "mean_speed_1e5_m_s": 10.7, "ballistic_conductance_1e15_S_m2": {"(001)": 0.701, "(110)": 0.756, "(111)": 0.776}}, "r²SCAN with spin–orbit coupling": {"rho_lambda_1e-16_ohm_m2": 10.0, "mean_speed_1e5_m_s": 9.69, "ballistic_conductance_1e15_S_m2": {"(001)": 0.701, "(110)": 0.759, "(111)": 0.78}}}, "at_0_K": {"Hall_coefficient_1e-10_m3_C": {"r²SCAN": {"equal_mean_free_paths": -2.09, "equal_relaxation_times": -2.23}}, "largest_change_of_a_component_with_finer_meshes_and_sheets_in_r²SCAN": {"equal_mean_free_paths": {"1e-10_m3_C": 0.001, "percent_of_the_largest_component": 0.0}, "equal_relaxation_times": {"1e-10_m3_C": 0.001, "percent_of_the_largest_component": 0.1}}}, "copper_calculated_likewise": {"Hall_coefficient_at_295_K_1e-10_m3_C": {"with_the_phonons'_scattering": {"r²SCAN": -0.399, "PBEsol": -0.389, "RPBE": -0.477}, "equal_mean_free_paths": {"r²SCAN": -0.357, "PBEsol": -0.358, "LAK": -0.35, "HSE06": -0.375}, "equal_relaxation_times": {"r²SCAN": -0.452, "PBEsol": -0.453, "LAK": -0.444, "HSE06": -0.472}}, "transverse_magnetoresistance_at_100_T_nm_percent": {"r²SCAN": 0.027, "PBEsol": 0.027, "LAK": 0.027, "HSE06": 0.028}}, "structure_in_r²SCAN": {"conventional_cell": {"lengths_A": [5.5261, 5.5261, 5.5261], "angles_deg": [90.0, 90.0, 90.0]}, "primitive_vectors_A": [[0.0, 2.7631, 2.7631], [2.7631, 0.0, 2.7631], [2.7631, 2.7631, 0.0]], "fractional_sites": [["Y", 0.0, 0.0, 0.0], ["S", 0.5, 0.5, 0.5]]}, "run_times": ["r²SCAN relaxation of the crystal, with a search for lower electronic states, in our DFT code (2 atoms): 18 s on 32 vCPUs (Intel Xeon).", "r²SCAN Fermi sheets at 295 K, with their orbits in a magnetic field, in our DFT code (2 atoms): 93 s on 16 vCPUs (Intel Xeon).", "r²SCAN Fermi sheets at 0 K, with their orbits in a magnetic field, in our DFT code, 2 runs (2 atoms): 11 to 16 s each on 16 vCPUs (AMD EPYC, Intel Xeon).", "PBEsol Fermi sheets at 295 K, with their orbits in a magnetic field, in our DFT code (2 atoms): 23 s on 16 vCPUs (AMD EPYC 9R45).", "LAK Fermi sheets at 295 K, with their orbits in a magnetic field, in our DFT code (2 atoms): 95 s on 16 vCPUs (Intel Xeon).", "HSE06 Fermi sheets at 295 K, with their orbits in a magnetic field, in our DFT code (2 atoms): 114 s on 16 vCPUs (Intel Xeon).", "r²SCAN with spin–orbit coupling Fermi sheets at 295 K, with their orbits in a magnetic field, in our DFT code (2 atoms): 49 s on 16 vCPUs (AMD EPYC).", "r²SCAN phonons and their Hall coefficient, in our DFT code (2 atoms): 166 s on 32 vCPUs (AMD EPYC).", "PBEsol relaxation of the crystal, with a search for lower electronic states, in our DFT code (2 atoms): 22 s on 32 vCPUs (AMD EPYC 9755).", "PBEsol phonons and their Hall coefficient, in our DFT code (2 atoms): 153 s on 32 vCPUs (Intel Xeon).", "RPBE relaxation of the crystal, with a search for lower electronic states, in our DFT code (2 atoms): 18 s on 32 vCPUs (AMD EPYC 9755).", "RPBE phonons and their Hall coefficient, in our DFT code (2 atoms): 138 s on 32 vCPUs (Intel Xeon)."]}